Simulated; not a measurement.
{"material": "Ti₂Ga on InAlP₂(001)", "family": "metallic compounds on III–V and II–VI semiconductors", "design": {"semiconductor": "InAlP2", "face": "(001)", "contact": "Ti2Ga"}, "name": "Ti₂Ga on InAlP₂(001)", "semiconductor": "InAlP2", "semiconductor_face": "(001)", "contact": "Ti2Ga", "contact_structure": "relaxed from COD 1522382", "contact_space_group": "P6_3/mmc", "spin": "none, so any magnetic order is left out", "terminating_element": null, "segregated_element": null, "method": "Periodic cells of alternating semiconductor and contact, each with two interfaces and its own orientation of the contact, which takes the strain. The learned potential PET-MAD chose each cell's endings and arrangement. Our DFT code then relaxed all but the semiconductor's middle in r²SCAN (PAW, 480 eV). A barrier joins r²SCAN's Fermi level to the bulk's HSE06 band edges through the electrostatic potential in that middle, with spin–orbit coupling in the valence edge. It and the interface energy are means of the cell's two interfaces. The interface energy is against the bulk semiconductor and the strained contact, whose strain energy is the learned potential's, at the chemical potentials given, which are in the middle of any range that is left free, and against the pure element for any added atoms. That with no reservoir has each cell at the potentials that favour it least, of those that the two crystals allow with the difference between the two mixed elements held as given. A relaxation has settled once its forces are under 0.12 eV/Å and the next step promises under 0.03 eV, or once they are under 0.35 eV/Å and two steps have gained under 0.03 eV.", "check_against_measurements": {"summary": "This method failed its comparison with measurements on such contacts. Against 47 published barriers of cleanly laid contacts on III–V crystals, nearly all pure metals and two on an antimony-covered face, it was 0.30 eV off (root mean square), and 0.19 eV too low on average. The difference between two contacts on one crystal was 0.22 eV off, which is worse than the 0.17 eV of predicting none, though the difference between two semiconductors under one metal did beat that. These compounds, the ordered alloys and interface energies are unchecked. So these values are this method's, and aren't known to be a real contact's.", "properties": {}}, "notes": ["every interface is clean and at 0 K; the search lets the outer 3 to 4 Å of each crystal mix, which for a reactive metal can take up most or all of the contact, as that may be only 11 Å thick", "the search is short and can miss the lowest arrangement, and the barriers have no image lowering or band bending", "the k-mesh is shifted to leave out the zone's centre, so states at a band's very edge aren't sampled; a negative barrier means that the Fermi level lies in the band, and its size is rough", "VASP supplied the band edges' small steps from the k-mesh to the true extrema, and the spin–orbit shift", "the two mixed elements' chemical potentials differ as the energies of formation of InP and AlP do, or as nearly as the contact allows", "InAlP₂ is an ordered crystal, which stands for the alloy with equal parts"], "caution": "Some of these results are doubtful; see the notes after them.", "electron_barrier_eV": 0.94, "hole_barrier_eV": 1.29, "hse06_band_gap_eV": 2.23, "interface_energy_J_per_m2": -0.03, "interface_energy_with_no_reservoir_J_per_m2": 0.48, "values_are": "means over the cells", "cells_without_a_result": 0, "barrier_standard_error_eV": 0.1, "barrier_standard_error_is": "from the difference between a cell's two interfaces", "chemical_potentials_against_the_elements_eV": {"In": -0.36, "Al": -1.1, "P": -0.36, "Ti": -0.35, "Ga": -0.69}, "cells": [{"contact_face": "(10-10)", "contact_strains_percent": [3.4, -4.9], "area_angstrom2": 96.6, "formula": "Al24Ga27In24P55Ti62", "electron_barrier_eV": 1.08, "hole_barrier_eV": 1.15, "interface_energy_J_per_m2": 0.12, "rough_electron_barriers_at_the_semiconductors_upper_and_lower_faces_from_the_field_in_its_middle_eV": [0.98, 1.18], "k_mesh": [4, 4, 1], "largest_force_eV_per_angstrom": 0.066, "relaxation_settled": true, "thickest_mixed_layer_angstrom": 1.9, "contact_atoms": 89, "contact_atoms_over_3.6_angstrom_from_the_semiconductors": 50, "structure_from_the_learned_potential": {"lattice_angstrom": [[4.012, 8.024, 0.0], [-8.024, 8.024, 0.0], [4.719, 1.111, 38.693]], "species": ["Ti", "Ti", "Ti", "Ga", "Ga", "Ga", "Ga", "Ti", "Ti", "Ti", "Ti", "Ti", "Ti", "Ti", "Ti", "Ti", "P", "Ga", "Ga", "P", "Ti", "P", "Ti", "Ti", "Ti", "P", "P", "P", "P", "Ti", "Ga", "In", "In", "In", "In", "In", "In", "P", "P", "P", "P", "P", "P", "Al", "Al", "Al", "Al", "Al", "Al", "P", "P", "P", "P", "P", "P", "In", "In", "In", "In", "In", "In", "P", "P", "P", "P", "P", "P", "Al", "Al", "Al", "Al", "Al", "Al", "P", "P", "P", "P", "P", "P", "In", "In", "In", "In", "In", "In", "P", "P", "P", "P", "P", "P", "Al", "Al", "Al", "Al", "Al", "Al", "P", "P", "P", "P", "P", "P", "In", "In", "In", "In", "In", "In", "P", "P", "P", "P", "P", "P", "Al", "Al", "Al", "Al", "Al", "P", "Al", "Ti", "Ti", "P", "Ti", "P", "P", "P", "Ti", "Ti", "Ti", "Ti", "Ti", "P", "Ti", "Ga", "Ti", "Ti", "Ga", "Ti", "Ga", "Ti", "Ga", "Ti", "Ti", "Ti", "Ga", "Ga", "Ti", "Ga", "Ga", "Ti", "Ti", "Ti", "Ti", "Ti", "Ti", "Ti", "Ti", "Ti", "Ti", "Ti", "Ti", "Ga", "Ga", "Ga", "Ga", "Ga", "Ga", "Ga", "Ga", "Ti", "Ti", "Ti", "Ti", "Ti", "Ti", "Ti", "Ti", "Ti", "Ti", "Ti", "Ti", "Ti", "Ti", "Ti", "Ti", "Ga", "Ga", "Ga", "Ga"], "cartesian_positions_angstrom": [[-0.176, 2.606, -15.548], [-1.23, 12.624, -15.51], [1.782, 6.582, -15.42], [-5.698, 9.587, -15.407], [-2.694, 3.56, -15.39], [-3.75, 13.676, -15.35], [-0.729, 7.608, -15.24], [-3.23, 8.61, -15.076], [1.674, 9.103, -14.228], [-5.598, 7.039, -14.137], [-2.995, 5.916, -14.107], [0.042, 0.12, -14.154], [-3.436, 11.343, -14.101], [2.028, 4.088, -14.105], [-0.425, 5.053, -14.029], [-0.805, 10.188, -14.03], [-0.135, 2.524, -13.142], [-1.046, 12.677, -12.96], [1.708, 6.652, -12.852], [-2.792, 9.549, -12.754], [-5.474, 9.557, -12.729], [-3.797, 7.653, -12.656], [-2.435, 3.346, -12.594], [-3.722, 13.684, -12.573], [-1.245, 7.684, -12.517], [0.529, 9.248, -12.034], [-1.661, 5.425, -11.946], [-6.815, 7.74, -11.885], [-4.951, 11.779, -11.889], [-1.002, 0.781, -11.642], [-2.517, 11.604, -11.285], [-2.06, 13.968, -9.917], [2.042, 6.661, -9.903], [-5.882, 9.953, -9.917], [-2.194, 2.703, -9.814], [-1.946, 6.744, -9.711], [-1.961, 9.65, -9.658], [-0.012, 1.974, -8.467], [-4.022, 6.031, -8.389], [0.081, 6.034, -8.352], [-4.047, 14.028, -8.301], [-4.043, 9.975, -8.169], [0.032, 10.044, -8.15], [0.035, 3.991, -7.085], [0.011, 0.004, -7.042], [-4.034, 12.039, -6.981], [0.068, 7.991, -6.945], [-4.033, 4.048, -6.974], [-4.062, 7.978, -6.948], [-2.024, 12.054, -5.687], [-6.053, 8.014, -5.68], [1.986, 4.004, -5.702], [2.061, 8.025, -5.679], [-1.977, 4.027, -5.741], [-1.999, 8.005, -5.707], [-2.006, 10.03, -4.14], [-6.018, 6.018, -4.14], [-6.018, 10.03, -4.14], [2.006, 6.018, -4.14], [2.006, 10.03, -4.14], [-2.006, 6.018, -4.14], [0.0, 10.03, -2.588], [-4.012, 6.018, -2.588], [-4.012, 10.03, -2.588], [-4.012, 14.041, -2.588], [0.0, 2.006, -2.588], [0.0, 6.018, -2.588], [0.0, 12.035, -1.294], [-4.012, 8.024, -1.294], [-4.012, 12.035, -1.294], [0.0, 0.0, -1.294], [0.0, 4.012, -1.294], [0.0, 8.024, -1.294], [-2.006, 12.035, 0.0], [-6.018, 8.024, 0.0], [2.006, 4.012, 0.0], [2.006, 8.024, 0.0], [-2.006, 4.012, 0.0], [-2.006, 8.024, 0.0], [-2.006, 10.03, 1.552], [-6.018, 6.018, 1.552], [-6.018, 10.03, 1.552], [2.006, 6.018, 1.552], [2.006, 10.03, 1.552], [-2.006, 6.018, 1.552], [0.0, 10.03, 3.104], [-4.012, 6.018, 3.104], [-4.012, 10.03, 3.104], [-4.012, 14.041, 3.104], [0.0, 2.006, 3.104], [0.0, 6.018, 3.104], [0.0, 12.035, 4.398], [-4.012, 8.024, 4.398], [-4.012, 12.035, 4.398], [0.0, 0.0, 4.398], [0.0, 4.012, 4.398], [0.0, 8.024, 4.398], [-2.005, 12.001, 5.67], [-6.021, 8.17, 5.693], [1.985, 3.984, 5.721], [1.99, 8.029, 5.717], [-1.985, 3.929, 5.714], [-1.996, 8.023, 5.672], [-5.975, 6.086, 7.056], [-1.732, 5.988, 7.168], [-2.022, 10.004, 7.262], [1.955, 6.001, 7.248], [1.921, 9.979, 7.372], [-6.145, 10.101, 7.424], [-3.86, 5.946, 8.47], [-3.954, 14.013, 8.587], [-4.024, 10.1, 8.904], [-0.126, 9.742, 8.93], [-0.165, 1.987, 9.058], [0.082, 5.966, 8.992], [-0.446, 11.953, 9.513], [-3.828, 7.872, 9.774], [-3.888, 15.854, 10.043], [-3.261, 12.249, 10.012], [-0.17, 4.048, 10.408], [-5.736, 7.518, 11.005], [0.243, 7.426, 11.038], [-5.372, 5.015, 11.714], [-4.08, 10.02, 11.598], [-2.25, 8.095, 11.577], [-0.639, 10.021, 11.592], [-2.989, 3.818, 11.648], [2.758, 6.998, 11.82], [-6.29, 11.187, 11.779], [2.069, 9.448, 12.486], [-1.82, 5.846, 12.568], [-4.419, 12.611, 12.717], [0.893, 5.271, 12.737], [-7.031, 8.22, 12.904], [-2.316, 11.228, 13.046], [-4.262, 7.285, 13.004], [0.288, 7.772, 13.846], [-4.042, 4.392, 13.973], [-2.122, 8.944, 14.033], [-2.47, 13.879, 14.142], [0.964, 2.739, 14.103], [-1.433, 3.679, 14.18], [2.852, 6.891, 14.25], [-4.68, 9.685, 14.194], [1.45, 9.631, 15.302], [-3.405, 11.693, 15.352], [-0.415, 5.743, 15.349], [-3.003, 6.646, 15.323], [2.069, 4.71, 15.409], [-5.579, 7.75, 15.528], [-0.01, 0.77, 15.534], [-0.972, 10.675, 15.695], [-0.811, 8.189, 16.703], [-2.75, 4.178, 16.692], [-3.753, 14.216, 16.738], [-5.762, 10.254, 16.771], [-3.281, 9.184, 16.689], [-5.231, 5.206, 16.713], [1.727, 7.212, 16.793], [-0.244, 3.23, 16.769], [-3.02, 6.687, 17.982], [-1.014, 10.707, 18.191], [2.023, 4.714, 18.046], [-0.014, 0.696, 18.097], [-0.499, 5.71, 18.035], [1.498, 9.732, 18.025], [-3.496, 11.711, 18.011], [-5.527, 7.708, 18.104], [-2.032, 8.657, 19.343], [-3.993, 4.723, 19.367], [3.011, 6.71, 19.39], [1.019, 2.709, 19.376], [0.498, 7.728, 19.396], [-1.494, 3.687, 19.404], [-2.515, 13.705, 19.361], [-4.491, 9.72, 19.358], [0.298, 10.229, 20.719], [-1.776, 6.18, 20.672], [-6.776, 8.219, 20.7], [-4.778, 12.218, 20.643], [-2.234, 11.209, 20.671], [-4.27, 7.203, 20.668], [-1.279, 1.18, 20.73], [0.776, 5.218, 20.678], [-2.011, 8.696, 21.94], [-4.007, 4.729, 21.982], [3.034, 6.697, 22.006], [0.983, 2.681, 21.992], [0.542, 7.78, 22.031], [-1.542, 3.629, 22.046], [-2.486, 13.754, 21.953], [-4.517, 9.691, 21.945]]}, "structure_relaxed_in_r2scan": {"lattice_angstrom": [[4.012, 8.024, 0.0], [-8.024, 8.024, 0.0], [4.732, 1.159, 38.724]], "species": ["Ti", "Ti", "Ti", "Ga", "Ga", "Ga", "Ga", "Ti", "Ti", "Ti", "Ti", "Ti", "Ti", "Ti", "Ti", "Ti", "P", "Ga", "Ga", "P", "Ti", "P", "Ti", "Ti", "Ti", "P", "P", "P", "P", "Ti", "Ga", "In", "In", "In", "In", "In", "In", "P", "P", "P", "P", "P", "P", "Al", "Al", "Al", "Al", "Al", "Al", "P", "P", "P", "P", "P", "P", "In", "In", "In", "In", "In", "In", "P", "P", "P", "P", "P", "P", "Al", "Al", "Al", "Al", "Al", "Al", "P", "P", "P", "P", "P", "P", "In", "In", "In", "In", "In", "In", "P", "P", "P", "P", "P", "P", "Al", "Al", "Al", "Al", "Al", "Al", "P", "P", "P", "P", "P", "P", "In", "In", "In", "In", "In", "In", "P", "P", "P", "P", "P", "P", "Al", "Al", "Al", "Al", "Al", "P", "Al", "Ti", "Ti", "P", "Ti", "P", "P", "P", "Ti", "Ti", "Ti", "Ti", "Ti", "P", "Ti", "Ga", "Ti", "Ti", "Ga", "Ti", "Ga", "Ti", "Ga", "Ti", "Ti", "Ti", "Ga", "Ga", "Ti", "Ga", "Ga", "Ti", "Ti", "Ti", "Ti", "Ti", "Ti", "Ti", "Ti", "Ti", "Ti", "Ti", "Ti", "Ga", "Ga", "Ga", "Ga", "Ga", "Ga", "Ga", "Ga", "Ti", "Ti", "Ti", "Ti", "Ti", "Ti", "Ti", "Ti", "Ti", "Ti", "Ti", "Ti", "Ti", "Ti", "Ti", "Ti", "Ga", "Ga", "Ga", "Ga"], "cartesian_positions_angstrom": [[-0.218, 2.541, -15.635], [-1.245, 12.564, -15.574], [1.762, 6.525, -15.472], [-5.697, 9.522, -15.446], [-2.717, 3.522, -15.45], [-3.775, 13.641, -15.381], [-0.745, 7.555, -15.29], [-3.24, 8.53, -15.091], [1.633, 9.053, -14.308], [-5.602, 6.978, -14.18], [-2.994, 5.874, -14.13], [0.042, 0.124, -14.263], [-3.433, 11.339, -14.116], [1.983, 3.985, -14.187], [-0.439, 4.988, -14.113], [-0.833, 10.141, -14.138], [-0.148, 2.502, -13.222], [-1.068, 12.621, -13.01], [1.628, 6.579, -12.889], [-2.786, 9.508, -12.837], [-5.433, 9.498, -12.752], [-3.796, 7.598, -12.634], [-2.445, 3.327, -12.674], [-3.8, 13.686, -12.571], [-1.227, 7.669, -12.571], [0.471, 9.298, -12.135], [-1.575, 5.363, -11.962], [-6.816, 7.686, -12.02], [-5.024, 11.751, -11.938], [-1.061, 0.678, -11.787], [-2.604, 11.556, -11.324], [-2.15, 13.908, -9.933], [2.044, 6.793, -9.866], [-5.911, 9.927, -9.916], [-2.066, 1.964, -9.64], [-1.956, 6.671, -9.742], [-1.943, 9.586, -9.737], [0.117, 2.06, -8.287], [-4.065, 6.055, -8.43], [0.081, 6.081, -8.336], [-4.069, 14.066, -8.265], [-4.008, 9.985, -8.222], [-0.028, 10.065, -8.14], [0.048, 4.076, -7.021], [0.04, 0.023, -6.986], [-4.018, 12.046, -6.993], [0.031, 8.017, -6.931], [-4.016, 4.092, -6.997], [-4.062, 7.995, -6.978], [-2.006, 12.055, -5.696], [-6.023, 8.017, -5.658], [2.016, 4.02, -5.682], [2.046, 8.034, -5.677], [-1.984, 4.035, -5.726], [-2.023, 8.008, -5.698], [-2.006, 10.03, -4.14], [-6.018, 6.018, -4.14], [-6.018, 10.03, -4.14], [2.006, 6.018, -4.14], [2.006, 10.03, -4.14], [-2.006, 6.018, -4.14], [0.0, 10.03, -2.588], [-4.012, 6.018, -2.588], [-4.012, 10.03, -2.588], [-4.012, 14.041, -2.588], [0.0, 2.006, -2.588], [0.0, 6.018, -2.588], [0.0, 12.035, -1.294], [-4.012, 8.024, -1.294], [-4.012, 12.035, -1.294], [0.0, 0.0, -1.294], [0.0, 4.012, -1.294], [0.0, 8.024, -1.294], [-2.006, 12.035, 0.0], [-6.018, 8.024, 0.0], [2.006, 4.012, 0.0], [2.006, 8.024, 0.0], [-2.006, 4.012, 0.0], [-2.006, 8.024, 0.0], [-2.006, 10.03, 1.552], [-6.018, 6.018, 1.552], [-6.018, 10.03, 1.552], [2.006, 6.018, 1.552], [2.006, 10.03, 1.552], [-2.006, 6.018, 1.552], [0.0, 10.03, 3.104], [-4.012, 6.018, 3.104], [-4.012, 10.03, 3.104], [-4.012, 14.041, 3.104], [0.0, 2.006, 3.104], [0.0, 6.018, 3.104], [0.0, 12.035, 4.398], [-4.012, 8.024, 4.398], [-4.012, 12.035, 4.398], [0.0, 0.0, 4.398], [0.0, 4.012, 4.398], [0.0, 8.024, 4.398], [-2.005, 12.012, 5.679], [-6.022, 8.171, 5.697], [1.988, 3.982, 5.723], [1.997, 8.043, 5.712], [-1.986, 3.934, 5.715], [-1.999, 8.024, 5.67], [-5.995, 6.096, 7.074], [-1.756, 5.993, 7.161], [-2.011, 9.999, 7.256], [1.938, 6.01, 7.228], [1.955, 9.985, 7.375], [-6.135, 10.102, 7.438], [-3.876, 5.992, 8.495], [-3.982, 14.057, 8.606], [-4.001, 10.13, 8.902], [-0.101, 9.772, 8.902], [-0.148, 2.022, 9.085], [0.062, 5.991, 8.956], [-0.4, 11.969, 9.517], [-3.821, 7.909, 9.813], [-3.911, 15.886, 10.08], [-3.294, 12.28, 10.002], [-0.136, 4.112, 10.427], [-5.744, 7.528, 11.013], [0.233, 7.399, 10.989], [-5.38, 4.994, 11.741], [-4.033, 10.082, 11.62], [-2.223, 8.094, 11.616], [-0.647, 10.025, 11.563], [-2.983, 3.808, 11.666], [2.68, 6.988, 11.866], [-6.164, 11.35, 11.678], [2.099, 9.444, 12.496], [-1.818, 5.806, 12.56], [-4.392, 12.731, 12.744], [0.88, 5.273, 12.79], [-7.15, 7.97, 12.914], [-2.317, 11.23, 13.099], [-4.283, 7.299, 13.012], [0.258, 7.806, 13.795], [-3.992, 4.384, 13.944], [-2.141, 8.909, 14.027], [-2.422, 13.822, 14.201], [1.028, 2.648, 13.943], [-1.369, 3.652, 14.189], [2.763, 6.919, 14.314], [-4.655, 9.674, 14.227], [1.46, 9.617, 15.321], [-3.406, 11.666, 15.374], [-0.432, 5.776, 15.329], [-3.025, 6.644, 15.321], [2.046, 4.644, 15.371], [-5.566, 7.745, 15.532], [0.01, 0.792, 15.52], [-0.954, 10.67, 15.657], [-0.809, 8.187, 16.686], [-2.708, 4.176, 16.684], [-3.746, 14.201, 16.713], [-5.791, 10.232, 16.782], [-3.271, 9.182, 16.707], [-5.239, 5.186, 16.721], [1.703, 7.197, 16.806], [-0.227, 3.227, 16.773], [-3.014, 6.673, 17.966], [-1.013, 10.703, 18.156], [2.011, 4.705, 18.021], [-0.004, 0.68, 18.078], [-0.509, 5.704, 18.021], [1.501, 9.721, 18.011], [-3.505, 11.702, 18.006], [-5.527, 7.686, 18.107], [-2.028, 8.651, 19.334], [-4.001, 4.715, 19.365], [3.009, 6.699, 19.376], [1.012, 2.698, 19.362], [0.49, 7.716, 19.392], [-1.502, 3.69, 19.394], [-2.524, 13.686, 19.354], [-4.492, 9.707, 19.333], [0.277, 10.211, 20.667], [-1.79, 6.179, 20.684], [-6.771, 8.209, 20.682], [-4.804, 12.214, 20.619], [-2.204, 11.205, 20.656], [-4.268, 7.186, 20.658], [-1.278, 1.178, 20.685], [0.782, 5.208, 20.657], [-2.014, 8.698, 21.936], [-3.985, 4.718, 21.99], [3.029, 6.705, 21.998], [0.979, 2.669, 21.972], [0.551, 7.784, 22.017], [-1.555, 3.592, 22.037], [-2.484, 13.748, 21.931], [-4.534, 9.673, 21.901]]}}, {"contact_face": "(10-10)", "contact_strains_percent": [4.0, -5.5], "area_angstrom2": 96.6, "formula": "Al24Ga25In24P56Ti60", "electron_barrier_eV": 0.95, "hole_barrier_eV": 1.28, "interface_energy_J_per_m2": 0.09, "rough_electron_barriers_at_the_semiconductors_upper_and_lower_faces_from_the_field_in_its_middle_eV": [0.8, 1.11], "k_mesh": [6, 2, 1], "largest_force_eV_per_angstrom": 0.053, "relaxation_settled": true, "thickest_mixed_layer_angstrom": 1.8, "contact_atoms": 85, "contact_atoms_over_3.6_angstrom_from_the_semiconductors": 51, "structure_from_the_learned_potential": {"lattice_angstrom": [[4.012, 4.012, 0.0], [-12.035, 12.035, 0.0], [-3.868, 4.544, 38.776]], "species": ["Ti", "Ti", "Ti", "Ga", "Ti", "Ga", "Ga", "Ga", "Ti", "Ti", "Ti", "Ti", "Ti", "Ti", "Ti", "Ti", "P", "P", "P", "Ga", "Ti", "Ti", "Ti", "P", "P", "P", "Ti", "In", "In", "In", "In", "In", "In", "P", "P", "P", "P", "P", "P", "Al", "Al", "Al", "Al", "Al", "Al", "P", "P", "P", "P", "P", "P", "In", "In", "In", "In", "In", "In", "P", "P", "P", "P", "P", "P", "Al", "Al", "Al", "Al", "Al", "Al", "P", "P", "P", "P", "P", "P", "In", "In", "In", "In", "In", "In", "P", "P", "P", "P", "P", "P", "Al", "Al", "Al", "Al", "Al", "Al", "P", "P", "P", "P", "P", "P", "In", "In", "In", "In", "In", "In", "P", "P", "P", "P", "P", "P", "Al", "Al", "Al", "Al", "Al", "Al", "P", "P", "P", "P", "P", "P", "P", "P", "Ti", "Ti", "Ti", "Ti", "Ti", "Ti", "Ti", "Ti", "Ga", "Ga", "Ga", "Ga", "Ti", "Ti", "Ti", "Ti", "Ti", "Ti", "Ti", "Ti", "Ga", "Ga", "Ga", "Ga", "Ti", "Ti", "Ti", "Ti", "Ti", "Ti", "Ti", "Ti", "Ga", "Ga", "Ga", "Ga", "Ti", "Ti", "Ti", "Ti", "Ti", "Ti", "Ti", "Ti", "Ga", "Ga", "Ga", "Ga", "Ti", "Ti", "Ti", "Ti", "Ti", "Ti", "Ti", "Ti", "Ga", "Ga", "Ga", "Ga", "Ti", "Ti", "Ti", "Ti"], "cartesian_positions_angstrom": [[-4.323, 9.304, -15.099], [-7.368, 12.604, -15.019], [2.08, 3.133, -14.882], [-9.277, 10.464, -14.772], [-1.044, 6.24, -14.78], [-6.271, 7.402, -14.902], [-3.067, 4.262, -14.814], [-0.025, 1.193, -14.529], [-4.753, 11.857, -13.746], [-1.77, 8.92, -13.71], [-0.418, 3.674, -13.561], [-3.678, 6.912, -13.623], [-6.784, 10.022, -13.614], [1.534, 5.705, -13.395], [-9.624, 12.856, -13.186], [-7.658, 14.887, -13.192], [-7.153, 12.342, -12.629], [-4.261, 9.413, -12.678], [1.933, 3.34, -12.316], [-0.993, 6.331, -12.274], [-2.903, 4.317, -12.186], [-6.047, 7.671, -12.129], [-0.116, 1.281, -11.775], [-8.08, 8.986, -11.804], [-4.702, 5.736, -11.693], [-10.411, 11.646, -11.158], [-8.087, 11.091, -10.756], [-2.267, 2.54, -10.12], [-6.094, 13.068, -9.897], [-5.735, 9.606, -9.896], [-9.987, 14.004, -9.864], [-1.985, 5.635, -9.802], [-5.859, 6.606, -9.489], [-0.14, 2.01, -8.532], [-8.044, 10.054, -8.378], [-8.017, 14.008, -8.322], [0.034, 6.018, -8.285], [-3.924, 10.022, -8.179], [-3.855, 6.061, -8.113], [-0.05, 0.033, -7.098], [0.025, 3.991, -7.072], [-8.043, 8.07, -7.0], [-8.113, 12.021, -6.993], [0.041, 8.003, -6.958], [-3.918, 8.043, -6.863], [-6.059, 12.045, -5.719], [-10.113, 12.035, -5.718], [-1.924, 8.03, -5.626], [-6.022, 8.041, -5.692], [2.006, 3.997, -5.732], [-1.944, 3.993, -5.701], [-6.018, 10.03, -4.14], [-6.018, 14.041, -4.14], [-2.006, 6.018, -4.14], [-2.006, 10.03, -4.14], [-10.03, 14.041, -4.14], [2.006, 6.018, -4.14], [-4.012, 10.03, -2.588], [-8.024, 10.03, -2.588], [0.0, 6.018, -2.588], [-4.012, 6.018, -2.588], [-8.024, 14.041, -2.588], [0.0, 2.006, -2.588], [-4.012, 12.035, -1.294], [-8.024, 12.035, -1.294], [0.0, 8.024, -1.294], [-4.012, 8.024, -1.294], [0.0, 0.0, -1.294], [0.0, 4.012, -1.294], [-6.018, 12.035, 0.0], [-10.03, 12.035, 0.0], [-2.006, 8.024, 0.0], [-6.018, 8.024, 0.0], [2.006, 4.012, 0.0], [-2.006, 4.012, 0.0], [-6.018, 10.03, 1.552], [-6.018, 14.041, 1.552], [-2.006, 6.018, 1.552], [-2.006, 10.03, 1.552], [-10.03, 14.041, 1.552], [2.006, 6.018, 1.552], [-4.012, 10.03, 3.104], [-8.024, 10.03, 3.104], [0.0, 6.018, 3.104], [-4.012, 6.018, 3.104], [-8.024, 14.041, 3.104], [0.0, 2.006, 3.104], [-4.012, 12.035, 4.398], [-8.024, 12.035, 4.398], [0.0, 8.024, 4.398], [-4.012, 8.024, 4.398], [0.0, 0.0, 4.398], [0.0, 4.012, 4.398], [-6.027, 12.058, 5.761], [-10.013, 12.026, 5.788], [-2.007, 7.998, 5.619], [-6.008, 8.014, 5.704], [2.008, 3.969, 5.675], [-2.018, 4.018, 5.666], [-5.963, 5.94, 7.175], [1.918, 5.996, 7.155], [-2.067, 6.042, 7.185], [-5.939, 10.016, 7.27], [1.96, 2.034, 7.327], [-9.996, 10.025, 7.397], [-0.149, 2.232, 8.725], [-0.075, 6.077, 8.707], [-4.014, 5.948, 8.777], [-3.887, 9.841, 8.781], [-7.9, 9.745, 8.876], [-8.066, 14.472, 8.902], [-0.412, 4.171, 10.038], [-3.943, 3.966, 10.085], [-3.982, 7.88, 10.14], [-7.492, 7.724, 10.149], [-0.359, 0.428, 10.173], [-7.525, 11.257, 10.62], [-7.858, 13.539, 10.888], [1.562, 4.388, 11.184], [-1.938, 7.857, 11.248], [-5.342, 11.036, 11.302], [-2.159, 3.973, 11.754], [-5.68, 7.555, 11.938], [0.66, 1.161, 12.193], [-8.657, 10.23, 12.403], [-9.048, 12.727, 12.885], [-7.055, 14.762, 12.853], [0.167, 3.619, 12.941], [-4.066, 11.876, 13.103], [2.239, 5.685, 13.06], [-3.228, 7.024, 13.076], [-6.201, 9.917, 13.155], [-1.267, 9.166, 13.139], [-0.482, 6.355, 14.043], [2.532, 3.174, 14.374], [-3.654, 9.465, 14.448], [-6.641, 12.388, 14.338], [-2.518, 4.398, 14.21], [-5.648, 7.501, 14.496], [0.626, 1.055, 14.617], [-8.746, 10.43, 14.778], [-2.013, 7.82, 15.576], [0.993, 4.845, 15.596], [-5.146, 10.997, 15.847], [-7.947, 13.891, 15.891], [-4.044, 5.862, 15.719], [-0.997, 2.829, 15.669], [-7.106, 8.935, 16.018], [-10.002, 11.918, 16.294], [-1.536, 5.353, 16.976], [-4.558, 8.415, 17.093], [-7.548, 11.371, 17.396], [1.488, 2.36, 17.219], [0.478, 7.376, 16.97], [-2.569, 10.385, 17.075], [-5.527, 13.396, 17.408], [3.484, 4.357, 17.209], [0.972, 4.87, 18.246], [-2.073, 7.91, 18.203], [-5.015, 10.853, 18.504], [-8.042, 13.892, 18.574], [-1.072, 2.898, 18.344], [-4.068, 5.893, 18.361], [-6.987, 8.809, 18.617], [-10.063, 11.881, 18.778], [-0.559, 6.411, 19.554], [-3.472, 9.333, 19.846], [-6.5, 12.357, 19.992], [2.428, 3.431, 19.833], [-2.561, 4.396, 19.787], [-5.476, 7.322, 19.992], [-8.483, 10.325, 20.032], [0.39, 1.445, 19.901], [-2.999, 6.841, 21.076], [-5.94, 9.782, 21.306], [-9.097, 12.927, 21.207], [-0.1, 3.943, 21.021], [-0.991, 8.844, 21.07], [-3.927, 11.812, 21.323], [-7.077, 14.938, 21.266], [1.907, 5.953, 21.045], [-0.568, 6.39, 22.093], [-3.392, 9.258, 22.533], [-6.453, 12.32, 22.571], [2.355, 3.498, 22.442], [-2.582, 4.38, 22.519], [-5.354, 7.198, 22.647], [-8.502, 10.39, 22.601], [0.359, 1.51, 22.514]]}, "structure_relaxed_in_r2scan": {"lattice_angstrom": [[4.012, 4.012, 0.0], [-12.035, 12.035, 0.0], [-3.876, 4.541, 38.679]], "species": ["Ti", "Ti", "Ti", "Ga", "Ti", "Ga", "Ga", "Ga", "Ti", "Ti", "Ti", "Ti", "Ti", "Ti", "Ti", "Ti", "P", "P", "P", "Ga", "Ti", "Ti", "Ti", "P", "P", "P", "Ti", "In", "In", "In", "In", "In", "In", "P", "P", "P", "P", "P", "P", "Al", "Al", "Al", "Al", "Al", "Al", "P", "P", "P", "P", "P", "P", "In", "In", "In", "In", "In", "In", "P", "P", "P", "P", "P", "P", "Al", "Al", "Al", "Al", "Al", "Al", "P", "P", "P", "P", "P", "P", "In", "In", "In", "In", "In", "In", "P", "P", "P", "P", "P", "P", "Al", "Al", "Al", "Al", "Al", "Al", "P", "P", "P", "P", "P", "P", "In", "In", "In", "In", "In", "In", "P", "P", "P", "P", "P", "P", "Al", "Al", "Al", "Al", "Al", "Al", "P", "P", "P", "P", "P", "P", "P", "P", "Ti", "Ti", "Ti", "Ti", "Ti", "Ti", "Ti", "Ti", "Ga", "Ga", "Ga", "Ga", "Ti", "Ti", "Ti", "Ti", "Ti", "Ti", "Ti", "Ti", "Ga", "Ga", "Ga", "Ga", "Ti", "Ti", "Ti", "Ti", "Ti", "Ti", "Ti", "Ti", "Ga", "Ga", "Ga", "Ga", "Ti", "Ti", "Ti", "Ti", "Ti", "Ti", "Ti", "Ti", "Ga", "Ga", "Ga", "Ga", "Ti", "Ti", "Ti", "Ti", "Ti", "Ti", "Ti", "Ti", "Ga", "Ga", "Ga", "Ga", "Ti", "Ti", "Ti", "Ti"], "cartesian_positions_angstrom": [[-4.338, 9.294, -15.061], [-7.334, 12.62, -14.969], [2.056, 3.208, -14.849], [-9.263, 10.49, -14.804], [-1.018, 6.283, -14.754], [-6.269, 7.383, -14.851], [-3.037, 4.283, -14.799], [-0.032, 1.232, -14.443], [-4.721, 11.861, -13.701], [-1.808, 8.946, -13.702], [-0.397, 3.691, -13.535], [-3.686, 6.951, -13.577], [-6.767, 10.076, -13.571], [1.538, 5.75, -13.27], [-9.639, 12.926, -13.159], [-7.674, 14.932, -13.194], [-7.116, 12.41, -12.599], [-4.262, 9.432, -12.631], [1.901, 3.368, -12.262], [-1.028, 6.396, -12.243], [-2.901, 4.389, -12.193], [-6.087, 7.711, -12.1], [-0.134, 1.269, -11.692], [-8.107, 9.06, -11.785], [-4.742, 5.738, -11.669], [-10.424, 11.626, -11.155], [-8.088, 11.175, -10.784], [-2.315, 2.537, -10.165], [-6.016, 13.018, -9.794], [-5.812, 9.631, -9.826], [-9.934, 13.986, -9.904], [-2.013, 5.587, -9.78], [-5.855, 6.637, -9.46], [-0.13, 1.994, -8.592], [-8.049, 10.031, -8.327], [-7.995, 13.998, -8.326], [0.032, 5.998, -8.297], [-3.93, 10.018, -8.179], [-3.87, 6.047, -8.079], [-0.043, 0.036, -7.122], [0.032, 3.961, -7.098], [-8.047, 8.054, -6.972], [-8.118, 12.022, -6.982], [0.032, 7.974, -6.954], [-3.925, 8.039, -6.854], [-6.066, 12.041, -5.703], [-10.117, 12.037, -5.715], [-1.931, 8.028, -5.62], [-6.022, 8.037, -5.676], [2.008, 3.993, -5.742], [-1.942, 3.988, -5.709], [-6.018, 10.03, -4.14], [-6.018, 14.041, -4.14], [-2.006, 6.018, -4.14], [-2.006, 10.03, -4.14], [-10.03, 14.041, -4.14], [2.006, 6.018, -4.14], [-4.012, 10.03, -2.588], [-8.024, 10.03, -2.588], [0.0, 6.018, -2.588], [-4.012, 6.018, -2.588], [-8.024, 14.041, -2.588], [0.0, 2.006, -2.588], [-4.012, 12.035, -1.294], [-8.024, 12.035, -1.294], [0.0, 8.024, -1.294], [-4.012, 8.024, -1.294], [0.0, 0.0, -1.294], [0.0, 4.012, -1.294], [-6.018, 12.035, 0.0], [-10.03, 12.035, 0.0], [-2.006, 8.024, 0.0], [-6.018, 8.024, 0.0], [2.006, 4.012, 0.0], [-2.006, 4.012, 0.0], [-6.018, 10.03, 1.552], [-6.018, 14.041, 1.552], [-2.006, 6.018, 1.552], [-2.006, 10.03, 1.552], [-10.03, 14.041, 1.552], [2.006, 6.018, 1.552], [-4.012, 10.03, 3.104], [-8.024, 10.03, 3.104], [0.0, 6.018, 3.104], [-4.012, 6.018, 3.104], [-8.024, 14.041, 3.104], [0.0, 2.006, 3.104], [-4.012, 12.035, 4.398], [-8.024, 12.035, 4.398], [0.0, 8.024, 4.398], [-4.012, 8.024, 4.398], [0.0, 0.0, 4.398], [0.0, 4.012, 4.398], [-6.021, 12.053, 5.748], [-10.018, 12.032, 5.774], [-2.005, 7.995, 5.627], [-6.008, 8.012, 5.704], [2.005, 3.978, 5.684], [-2.019, 4.018, 5.68], [-5.963, 5.941, 7.182], [1.93, 5.995, 7.183], [-2.051, 6.045, 7.21], [-5.941, 10.019, 7.268], [1.954, 2.035, 7.329], [-9.989, 10.021, 7.376], [-0.141, 2.207, 8.77], [-0.063, 6.068, 8.747], [-4.016, 5.957, 8.789], [-3.895, 9.86, 8.779], [-7.898, 9.766, 8.883], [-8.045, 14.443, 8.892], [-0.382, 4.152, 10.098], [-3.957, 3.983, 10.112], [-3.985, 7.896, 10.149], [-7.516, 7.742, 10.169], [-0.336, 0.371, 10.205], [-7.552, 11.29, 10.629], [-7.903, 13.588, 10.925], [1.606, 4.344, 11.247], [-1.958, 7.853, 11.246], [-5.37, 11.046, 11.312], [-2.194, 4.043, 11.794], [-5.682, 7.533, 11.949], [0.629, 1.231, 12.21], [-8.682, 10.217, 12.388], [-9.078, 12.69, 12.906], [-7.095, 14.791, 12.878], [0.091, 3.661, 12.989], [-4.052, 11.891, 13.119], [2.214, 5.733, 13.094], [-3.223, 6.964, 13.113], [-6.22, 9.882, 13.167], [-1.156, 9.095, 13.17], [-0.46, 6.362, 14.126], [2.532, 3.196, 14.419], [-3.649, 9.449, 14.426], [-6.671, 12.356, 14.303], [-2.488, 4.408, 14.251], [-5.635, 7.448, 14.466], [0.569, 1.112, 14.613], [-8.823, 10.359, 14.754], [-2.023, 7.831, 15.595], [1.0, 4.848, 15.642], [-5.127, 11.017, 15.841], [-7.902, 13.919, 15.885], [-4.05, 5.87, 15.722], [-1.001, 2.844, 15.697], [-7.082, 8.937, 15.941], [-9.971, 11.966, 16.205], [-1.536, 5.354, 17.014], [-4.556, 8.425, 17.117], [-7.552, 11.378, 17.339], [1.505, 2.37, 17.208], [0.484, 7.398, 17.006], [-2.576, 10.388, 17.108], [-5.519, 13.418, 17.325], [3.511, 4.345, 17.202], [0.997, 4.863, 18.27], [-2.067, 7.904, 18.232], [-5.036, 10.886, 18.48], [-8.037, 13.899, 18.531], [-1.054, 2.885, 18.329], [-4.068, 5.888, 18.332], [-7.008, 8.834, 18.548], [-10.067, 11.886, 18.707], [-0.532, 6.4, 19.552], [-3.492, 9.365, 19.8], [-6.512, 12.382, 19.957], [2.455, 3.422, 19.83], [-2.546, 4.395, 19.756], [-5.49, 7.35, 19.927], [-8.494, 10.336, 19.969], [0.406, 1.441, 19.87], [-2.996, 6.866, 20.994], [-5.966, 9.809, 21.222], [-9.092, 12.892, 21.158], [-0.093, 3.952, 21.018], [-1.008, 8.858, 20.994], [-3.934, 11.833, 21.225], [-7.043, 14.941, 21.222], [1.914, 5.962, 21.037], [-0.585, 6.414, 22.095], [-3.42, 9.286, 22.467], [-6.465, 12.318, 22.529], [2.369, 3.51, 22.421], [-2.627, 4.445, 22.458], [-5.349, 7.192, 22.578], [-8.502, 10.381, 22.541], [0.41, 1.498, 22.459]]}}, {"contact_face": "(10-11)", "contact_strains_percent": [-5.4, -6.1], "area_angstrom2": 80.5, "formula": "Al20Ga24In20P48Ti58", "electron_barrier_eV": 0.88, "hole_barrier_eV": 1.36, "interface_energy_J_per_m2": -0.28, "rough_electron_barriers_at_the_semiconductors_upper_and_lower_faces_from_the_field_in_its_middle_eV": [0.81, 0.94], "k_mesh": [4, 4, 1], "largest_force_eV_per_angstrom": 0.071, "relaxation_settled": true, "thickest_mixed_layer_angstrom": 1.8, "contact_atoms": 82, "contact_atoms_over_3.6_angstrom_from_the_semiconductors": 51, "structure_from_the_learned_potential": {"lattice_angstrom": [[4.012, 8.024, 0.0], [-8.024, 4.012, 0.0], [-2.789, 1.518, 39.839]], "species": ["Ga", "Ga", "Ga", "Ti", "Ti", "Ti", "Ga", "Ga", "Ga", "Ti", "Ti", "Ti", "Ti", "Ti", "Ti", "Ti", "Ti", "Ti", "P", "P", "P", "P", "P", "P", "Ti", "In", "In", "In", "In", "In", "P", "P", "P", "P", "P", "Al", "Al", "Al", "Al", "Al", "P", "P", "P", "P", "P", "In", "In", "In", "In", "In", "P", "P", "P", "P", "P", "Al", "Al", "Al", "Al", "Al", "P", "P", "P", "P", "P", "In", "In", "In", "In", "In", "P", "P", "P", "P", "P", "Al", "Al", "Al", "Al", "Al", "P", "P", "P", "P", "P", "In", "In", "In", "In", "In", "P", "P", "P", "P", "P", "Al", "Al", "Al", "Al", "Al", "Ti", "P", "P", "P", "P", "P", "P", "P", "Ti", "Ti", "Ti", "Ti", "Ti", "Ti", "Ti", "Ti", "Ga", "Ga", "Ti", "Ga", "Ti", "Ga", "Ti", "Ga", "Ga", "Ti", "Ti", "Ti", "Ti", "Ti", "Ti", "Ti", "Ti", "Ti", "Ga", "Ga", "Ga", "Ti", "Ti", "Ti", "Ga", "Ga", "Ga", "Ti", "Ti", "Ti", "Ti", "Ti", "Ti", "Ti", "Ti", "Ti", "Ga", "Ga", "Ga", "Ti", "Ti", "Ti", "Ga", "Ga", "Ga", "Ti", "Ti", "Ti", "Ti", "Ti", "Ti", "Ti", "Ti", "Ti"], "cartesian_positions_angstrom": [[-0.125, 7.52, -14.934], [-5.615, 3.53, -14.907], [1.031, 3.503, -14.759], [0.058, 0.932, -14.68], [-2.585, 8.976, -14.721], [-1.254, 4.951, -14.624], [3.031, 6.417, -14.609], [-2.272, 2.354, -14.572], [-3.638, 6.408, -14.496], [-3.573, 4.122, -13.247], [-4.884, 8.306, -13.223], [1.787, 8.171, -13.155], [-5.996, 5.601, -13.07], [-0.606, 9.664, -12.941], [0.711, 5.583, -12.795], [-1.591, 7.128, -12.859], [-3.101, 10.92, -12.77], [-0.594, 2.978, -12.602], [-0.154, 0.777, -12.077], [-1.706, 4.95, -11.947], [-2.974, 8.707, -11.782], [1.636, 3.535, -11.459], [-5.142, 3.91, -11.415], [0.25, 7.839, -11.374], [-4.007, 6.267, -11.299], [-2.135, 2.185, -10.28], [2.042, 6.05, -10.159], [-1.622, 6.603, -9.759], [-2.029, 10.137, -9.708], [-6.165, 5.901, -9.443], [-3.878, 6.051, -8.376], [-3.918, 2.001, -8.344], [-4.12, 10.078, -8.326], [-0.284, 1.95, -8.259], [0.216, 5.971, -8.227], [-3.978, 4.026, -7.047], [-4.014, 8.038, -7.027], [0.063, 8.012, -6.996], [-0.023, 3.966, -6.975], [3.96, 8.023, -6.952], [-6.004, 4.01, -5.741], [2.012, 3.994, -5.711], [2.0, 8.023, -5.641], [-2.018, 4.018, -5.69], [-1.989, 8.036, -5.74], [-2.006, 10.03, -4.14], [-6.018, 6.018, -4.14], [2.006, 6.018, -4.14], [-2.006, 2.006, -4.14], [-2.006, 6.018, -4.14], [0.0, 10.03, -2.588], [-4.012, 6.018, -2.588], [-4.012, 10.03, -2.588], [0.0, 2.006, -2.588], [0.0, 6.018, -2.588], [-4.012, 4.012, -1.294], [-4.012, 8.024, -1.294], [0.0, 0.0, -1.294], [0.0, 4.012, -1.294], [0.0, 8.024, -1.294], [-6.018, 4.012, 0.0], [2.006, 4.012, 0.0], [2.006, 8.024, 0.0], [-2.006, 4.012, 0.0], [-2.006, 8.024, 0.0], [-2.006, 10.03, 1.552], [-6.018, 6.018, 1.552], [2.006, 6.018, 1.552], [-2.006, 2.006, 1.552], [-2.006, 6.018, 1.552], [0.0, 10.03, 3.104], [-4.012, 6.018, 3.104], [-4.012, 10.03, 3.104], [0.0, 2.006, 3.104], [0.0, 6.018, 3.104], [-4.012, 4.012, 4.398], [-4.012, 8.024, 4.398], [0.0, 0.0, 4.398], [0.0, 4.012, 4.398], [0.0, 8.024, 4.398], [-6.016, 4.01, 5.664], [1.996, 4.008, 5.735], [1.985, 7.987, 5.689], [-1.987, 4.008, 5.73], [-1.994, 8.038, 5.69], [-2.066, 10.049, 7.227], [-1.936, 6.06, 7.248], [-5.99, 5.972, 7.253], [-1.949, 1.948, 7.246], [1.904, 6.028, 7.298], [-4.022, 2.111, 8.676], [-3.949, 6.199, 8.793], [-4.083, 10.034, 8.782], [0.058, 1.691, 8.816], [-0.057, 5.826, 8.976], [-3.668, 4.166, 9.855], [-0.107, 3.671, 10.04], [-4.3, 8.121, 10.139], [-3.757, 11.814, 10.326], [-0.018, 7.267, 10.927], [-0.389, 9.939, 11.057], [-2.041, 2.713, 11.246], [-5.564, 4.17, 11.378], [-2.394, 8.867, 11.498], [1.611, 3.738, 11.649], [-1.298, 5.525, 12.26], [3.061, 6.862, 12.274], [-3.41, 6.368, 12.805], [1.648, 8.795, 12.783], [-3.382, 3.994, 12.922], [-4.378, 8.528, 12.849], [-0.506, 3.281, 13.102], [-2.516, 10.869, 13.203], [-5.776, 5.847, 13.195], [0.909, 5.817, 13.208], [-1.38, 7.761, 13.461], [-0.039, 1.088, 14.577], [-1.426, 5.158, 14.826], [2.942, 6.551, 14.801], [-2.894, 9.097, 15.018], [-2.428, 2.528, 15.034], [1.918, 4.008, 14.951], [-3.823, 6.565, 15.157], [-4.904, 4.045, 15.175], [0.629, 7.891, 15.11], [0.728, 5.732, 16.497], [-0.736, 9.748, 16.317], [-6.13, 5.924, 16.478], [-1.782, 7.201, 16.675], [-3.162, 11.274, 16.626], [-0.468, 3.199, 16.576], [-2.842, 4.614, 16.926], [-4.362, 8.686, 17.026], [2.512, 8.6, 16.818], [-4.168, 6.428, 18.177], [2.507, 6.497, 18.3], [-2.829, 2.366, 18.124], [1.466, 3.86, 18.494], [0.143, 7.868, 18.361], [-5.196, 3.857, 18.245], [-0.859, 5.314, 18.579], [-2.202, 9.333, 18.486], [0.443, 1.268, 18.548], [-2.186, 7.131, 19.809], [-3.464, 11.1, 19.853], [-0.858, 3.069, 19.819], [-4.568, 8.529, 20.09], [2.096, 8.541, 20.091], [-3.236, 4.503, 20.015], [-5.642, 5.903, 20.284], [1.055, 5.962, 20.35], [-0.311, 9.971, 20.262], [1.094, 3.709, 21.561], [-0.278, 7.754, 21.552], [-5.593, 3.726, 21.594], [-1.272, 5.166, 21.685], [-2.607, 9.173, 21.81], [0.054, 1.167, 21.779], [-3.644, 6.606, 21.902], [3.073, 6.601, 21.964], [-2.317, 2.616, 21.927], [-4.912, 8.382, 23.249], [1.74, 8.405, 23.172], [-3.582, 4.428, 23.206], [0.703, 5.814, 23.432], [-0.642, 9.834, 23.411], [-6.019, 5.841, 23.46], [-0.422, 3.299, 23.687], [-1.727, 7.146, 23.659], [-3.052, 11.287, 23.69]]}, "structure_relaxed_in_r2scan": {"lattice_angstrom": [[4.012, 8.024, 0.0], [-8.024, 4.012, 0.0], [-2.757, 1.545, 39.82]], "species": ["Ga", "Ga", "Ga", "Ti", "Ti", "Ti", "Ga", "Ga", "Ga", "Ti", "Ti", "Ti", "Ti", "Ti", "Ti", "Ti", "Ti", "Ti", "P", "P", "P", "P", "P", "P", "Ti", "In", "In", "In", "In", "In", "P", "P", "P", "P", "P", "Al", "Al", "Al", "Al", "Al", "P", "P", "P", "P", "P", "In", "In", "In", "In", "In", "P", "P", "P", "P", "P", "Al", "Al", "Al", "Al", "Al", "P", "P", "P", "P", "P", "In", "In", "In", "In", "In", "P", "P", "P", "P", "P", "Al", "Al", "Al", "Al", "Al", "P", "P", "P", "P", "P", "In", "In", "In", "In", "In", "P", "P", "P", "P", "P", "Al", "Al", "Al", "Al", "Al", "Ti", "P", "P", "P", "P", "P", "P", "P", "Ti", "Ti", "Ti", "Ti", "Ti", "Ti", "Ti", "Ti", "Ga", "Ga", "Ti", "Ga", "Ti", "Ga", "Ti", "Ga", "Ga", "Ti", "Ti", "Ti", "Ti", "Ti", "Ti", "Ti", "Ti", "Ti", "Ga", "Ga", "Ga", "Ti", "Ti", "Ti", "Ga", "Ga", "Ga", "Ti", "Ti", "Ti", "Ti", "Ti", "Ti", "Ti", "Ti", "Ti", "Ga", "Ga", "Ga", "Ti", "Ti", "Ti", "Ga", "Ga", "Ga", "Ti", "Ti", "Ti", "Ti", "Ti", "Ti", "Ti", "Ti", "Ti"], "cartesian_positions_angstrom": [[-0.103, 7.503, -14.927], [-5.566, 3.541, -14.867], [1.073, 3.504, -14.725], [0.065, 0.934, -14.654], [-2.584, 8.962, -14.72], [-1.216, 4.929, -14.548], [2.997, 6.42, -14.581], [-2.283, 2.375, -14.527], [-3.624, 6.318, -14.457], [-3.472, 4.089, -13.039], [-4.804, 8.277, -13.28], [1.805, 8.215, -13.144], [-5.981, 5.568, -13.049], [-0.623, 9.666, -12.932], [0.802, 5.592, -12.672], [-1.58, 7.122, -12.84], [-3.131, 10.898, -12.77], [-0.501, 2.99, -12.563], [-0.139, 0.771, -12.033], [-1.572, 4.972, -11.859], [-2.947, 8.713, -11.807], [1.741, 3.564, -11.493], [-5.145, 3.932, -11.292], [0.26, 7.874, -11.355], [-3.981, 6.276, -11.279], [-2.322, 2.15, -10.392], [2.007, 5.994, -10.082], [-1.641, 6.696, -9.728], [-2.044, 10.078, -9.688], [-6.183, 5.896, -9.507], [-3.904, 6.043, -8.382], [-3.925, 1.987, -8.32], [-4.136, 10.075, -8.305], [-0.316, 1.968, -8.338], [0.17, 5.985, -8.179], [-3.992, 4.02, -7.048], [-4.025, 8.031, -7.028], [0.056, 8.017, -6.964], [-0.043, 3.948, -6.986], [3.956, 8.051, -6.981], [-6.018, 4.018, -5.737], [1.996, 3.994, -5.71], [2.011, 8.029, -5.637], [-2.032, 4.012, -5.684], [-2.005, 8.035, -5.72], [-2.006, 10.03, -4.14], [-6.018, 6.018, -4.14], [2.006, 6.018, -4.14], [-2.006, 2.006, -4.14], [-2.006, 6.018, -4.14], [0.0, 10.03, -2.588], [-4.012, 6.018, -2.588], [-4.012, 10.03, -2.588], [0.0, 2.006, -2.588], [0.0, 6.018, -2.588], [-4.012, 4.012, -1.294], [-4.012, 8.024, -1.294], [0.0, 0.0, -1.294], [0.0, 4.012, -1.294], [0.0, 8.024, -1.294], [-6.018, 4.012, 0.0], [2.006, 4.012, 0.0], [2.006, 8.024, 0.0], [-2.006, 4.012, 0.0], [-2.006, 8.024, 0.0], [-2.006, 10.03, 1.552], [-6.018, 6.018, 1.552], [2.006, 6.018, 1.552], [-2.006, 2.006, 1.552], [-2.006, 6.018, 1.552], [0.0, 10.03, 3.104], [-4.012, 6.018, 3.104], [-4.012, 10.03, 3.104], [0.0, 2.006, 3.104], [0.0, 6.018, 3.104], [-4.012, 4.012, 4.398], [-4.012, 8.024, 4.398], [0.0, 0.0, 4.398], [0.0, 4.012, 4.398], [0.0, 8.024, 4.398], [-6.018, 4.014, 5.653], [1.993, 4.024, 5.734], [1.984, 7.994, 5.698], [-1.984, 4.018, 5.718], [-1.996, 8.036, 5.68], [-2.072, 10.049, 7.213], [-1.923, 6.063, 7.246], [-5.997, 5.977, 7.232], [-1.94, 1.969, 7.242], [1.893, 6.034, 7.325], [-4.023, 2.142, 8.653], [-3.953, 6.223, 8.756], [-4.073, 10.064, 8.78], [0.063, 1.718, 8.811], [-0.076, 5.838, 9.009], [-3.73, 4.218, 9.856], [-0.114, 3.68, 10.07], [-4.256, 8.14, 10.119], [-3.809, 11.852, 10.335], [-0.136, 7.305, 10.968], [-0.356, 10.0, 11.022], [-1.998, 2.635, 11.229], [-5.613, 4.177, 11.368], [-2.304, 8.818, 11.459], [1.585, 3.708, 11.687], [-1.358, 5.479, 12.307], [3.028, 6.825, 12.255], [-3.419, 6.362, 12.85], [1.673, 8.806, 12.802], [-3.406, 3.944, 12.908], [-4.377, 8.516, 12.76], [-0.552, 3.252, 13.143], [-2.567, 10.901, 13.188], [-5.779, 5.853, 13.19], [0.9, 5.79, 13.174], [-1.438, 7.739, 13.488], [-0.006, 1.038, 14.577], [-1.46, 5.175, 14.834], [2.921, 6.55, 14.778], [-2.934, 9.107, 15.002], [-2.432, 2.52, 15.095], [1.929, 4.01, 14.922], [-3.822, 6.569, 15.2], [-4.944, 4.072, 15.202], [0.59, 7.836, 15.13], [0.719, 5.66, 16.529], [-0.731, 9.747, 16.254], [-6.132, 6.004, 16.545], [-1.767, 7.207, 16.656], [-3.159, 11.287, 16.675], [-0.476, 3.16, 16.456], [-2.805, 4.626, 16.976], [-4.373, 8.702, 17.024], [2.53, 8.546, 16.794], [-4.144, 6.448, 18.179], [2.499, 6.49, 18.318], [-2.797, 2.345, 18.092], [1.491, 3.878, 18.577], [0.156, 7.865, 18.35], [-5.186, 3.854, 18.194], [-0.876, 5.326, 18.63], [-2.18, 9.336, 18.435], [0.421, 1.243, 18.582], [-2.181, 7.188, 19.828], [-3.436, 11.053, 19.878], [-0.877, 3.066, 19.837], [-4.585, 8.515, 20.071], [2.11, 8.536, 20.111], [-3.211, 4.521, 20.049], [-5.622, 5.875, 20.255], [1.057, 5.988, 20.368], [-0.3, 9.986, 20.216], [1.126, 3.705, 21.54], [-0.252, 7.794, 21.555], [-5.558, 3.728, 21.604], [-1.276, 5.18, 21.661], [-2.581, 9.184, 21.84], [0.069, 1.151, 21.762], [-3.647, 6.615, 21.899], [3.07, 6.581, 21.999], [-2.324, 2.617, 21.95], [-4.899, 8.358, 23.293], [1.755, 8.407, 23.201], [-3.556, 4.466, 23.248], [0.725, 5.814, 23.46], [-0.625, 9.862, 23.421], [-5.997, 5.836, 23.454], [-0.408, 3.309, 23.645], [-1.708, 7.14, 23.619], [-3.042, 11.295, 23.669]]}}, {"contact_face": "(0001)", "contact_strains_percent": [6.9, 2.9], "area_angstrom2": 96.6, "formula": "Al24Ga25In24P56Ti57", "electron_barrier_eV": 0.85, "hole_barrier_eV": 1.38, "interface_energy_J_per_m2": -0.07, "rough_electron_barriers_at_the_semiconductors_upper_and_lower_faces_from_the_field_in_its_middle_eV": [0.51, 1.19], "k_mesh": [4, 2, 1], "largest_force_eV_per_angstrom": 0.103, "relaxation_settled": true, "thickest_mixed_layer_angstrom": 1.9, "contact_atoms": 82, "contact_atoms_over_3.6_angstrom_from_the_semiconductors": 47, "structure_from_the_learned_potential": {"lattice_angstrom": [[-8.024, 0.0, 0.0], [-4.012, -12.035, 0.0], [3.053, -1.713, 38.566]], "species": ["Ti", "Ti", "Ti", "Ti", "Ti", "Ga", "Ga", "Ga", "Ga", "Ti", "Ti", "Ti", "Ti", "Ga", "Ti", "P", "P", "Ti", "Ti", "Ti", "P", "Ti", "P", "P", "P", "P", "Ti", "Ti", "In", "In", "In", "In", "In", "In", "P", "P", "P", "P", "P", "P", "Al", "Al", "Al", "Al", "Al", "Al", "P", "P", "P", "P", "P", "P", "In", "In", "In", "In", "In", "In", "P", "P", "P", "P", "P", "P", "Al", "Al", "Al", "Al", "Al", "Al", "P", "P", "P", "P", "P", "P", "In", "In", "In", "In", "In", "In", "P", "P", "P", "P", "P", "P", "Al", "Al", "Al", "Al", "Al", "Al", "P", "P", "P", "P", "P", "P", "In", "In", "In", "In", "In", "In", "P", "P", "P", "P", "P", "P", "Al", "Al", "Al", "Al", "Al", "Ti", "Ti", "Al", "P", "P", "P", "P", "P", "P", "Ti", "Ti", "Ti", "Ti", "P", "Ti", "Ga", "Ti", "Ti", "Ga", "Ti", "Ga", "Ga", "Ga", "Ti", "Ti", "Ti", "Ti", "Ti", "Ti", "Ga", "Ga", "Ga", "Ga", "Ga", "Ti", "Ti", "Ti", "Ti", "Ti", "Ti", "Ti", "Ti", "Ti", "Ti", "Ti", "Ti", "Ti", "Ti", "Ti", "Ga", "Ga", "Ga", "Ga", "Ga", "Ti", "Ti", "Ti", "Ti", "Ti", "Ga", "Ga", "Ga", "Ga", "Ga", "Ti", "Ti", "Ti", "Ti", "Ti"], "cartesian_positions_angstrom": [[-10.783, -8.734, -15.708], [-6.804, -1.295, -15.41], [-6.729, -6.328, -15.35], [-6.832, -11.018, -15.321], [-2.905, -3.845, -15.283], [-8.444, -4.523, -14.381], [-7.82, -8.672, -14.122], [-4.248, -1.085, -14.141], [-4.351, -11.349, -14.12], [-5.868, -3.589, -14.059], [-5.158, -8.632, -14.055], [-9.831, -6.783, -14.002], [-9.601, -10.812, -14.026], [-4.363, -5.918, -13.799], [-1.43, -1.937, -13.743], [-10.86, -8.865, -13.272], [-3.69, -3.074, -12.975], [-7.003, -6.215, -12.621], [-6.775, -1.095, -12.561], [-6.828, -10.867, -12.501], [-7.634, -3.525, -12.305], [-1.924, -4.516, -12.221], [-1.033, -0.416, -11.794], [-5.76, -8.536, -11.664], [-9.118, -6.823, -11.628], [-9.28, -11.316, -11.618], [-3.748, -10.309, -11.592], [-3.498, -7.338, -11.529], [-6.108, -5.865, -9.989], [-1.886, -2.373, -9.97], [-6.024, -1.836, -9.97], [-9.82, -9.273, -9.905], [-6.193, -10.332, -9.723], [-1.923, -5.364, -9.523], [-3.963, -10.131, -8.454], [-3.975, -1.993, -8.418], [-4.073, -6.088, -8.359], [-7.982, -2.021, -8.273], [-7.925, -5.983, -8.154], [-8.105, -9.939, -8.164], [-4.02, -8.11, -7.079], [-4.012, -3.993, -7.048], [-8.046, -0.022, -7.032], [-4.075, -0.034, -7.009], [-7.955, -3.964, -6.921], [-7.995, -7.968, -6.877], [-10.065, -8.029, -5.704], [-2.004, -4.012, -5.714], [-5.96, -8.03, -5.677], [-5.953, -4.003, -5.666], [-10.07, -12.043, -5.695], [-6.053, -12.026, -5.726], [-10.03, -10.03, -4.14], [-2.006, -6.018, -4.14], [-6.018, -10.03, -4.14], [-6.018, -6.018, -4.14], [-6.018, -2.006, -4.14], [-2.006, -2.006, -4.14], [-8.024, -10.03, -2.588], [-8.024, -6.018, -2.588], [-4.012, -10.03, -2.588], [-4.012, -6.018, -2.588], [-4.012, -2.006, -2.588], [-8.024, -2.006, -2.588], [-8.024, -8.024, -1.294], [-8.024, -4.012, -1.294], [-4.012, -8.024, -1.294], [-4.012, -4.012, -1.294], [-8.024, -12.035, -1.294], [0.0, 0.0, -1.294], [-10.03, -8.024, 0.0], [-2.006, -4.012, 0.0], [-6.018, -8.024, 0.0], [-6.018, -4.012, 0.0], [-10.03, -12.035, 0.0], [-6.018, -12.035, 0.0], [-10.03, -10.03, 1.552], [-2.006, -6.018, 1.552], [-6.018, -10.03, 1.552], [-6.018, -6.018, 1.552], [-6.018, -2.006, 1.552], [-2.006, -2.006, 1.552], [-8.024, -10.03, 3.104], [-8.024, -6.018, 3.104], [-4.012, -10.03, 3.104], [-4.012, -6.018, 3.104], [-4.012, -2.006, 3.104], [-8.024, -2.006, 3.104], [-8.024, -8.024, 4.398], [-8.024, -4.012, 4.398], [-4.012, -8.024, 4.398], [-4.012, -4.012, 4.398], [-8.024, -12.035, 4.398], [0.0, 0.0, 4.398], [-10.038, -8.014, 5.676], [-2.018, -4.025, 5.724], [-6.007, -7.989, 5.68], [-6.006, -4.029, 5.742], [-10.029, -12.075, 5.719], [-6.02, -12.062, 5.703], [-6.013, -10.011, 7.168], [-10.059, -10.023, 7.186], [-2.061, -6.041, 7.26], [-2.01, -2.022, 7.271], [-5.96, -6.037, 7.303], [-5.996, -2.032, 7.302], [-8.029, -9.95, 8.682], [-8.045, -6.039, 8.742], [-4.035, -10.027, 8.733], [-3.984, -6.104, 8.91], [-8.039, -1.977, 8.941], [-3.978, -1.967, 8.99], [-8.025, -8.023, 10.042], [-7.96, -11.875, 10.012], [-7.951, -4.088, 10.06], [-4.073, -8.118, 10.12], [-3.998, -11.894, 10.104], [-5.419, -2.188, 11.078], [-2.508, -2.233, 11.172], [-3.959, -5.299, 11.213], [-9.92, -11.713, 11.46], [-6.212, -8.161, 11.552], [-6.043, -11.823, 11.5], [-6.173, -4.392, 11.569], [-9.799, -8.368, 11.659], [-1.634, -4.469, 11.651], [-7.709, -6.12, 12.385], [-7.804, -10.034, 12.383], [-7.866, -0.69, 12.65], [-3.896, -7.843, 12.731], [-4.032, -2.449, 12.979], [-10.449, -10.19, 13.585], [-8.983, -3.012, 13.706], [-6.277, -3.142, 13.809], [-2.413, -5.466, 13.802], [-5.049, -10.348, 13.85], [-2.46, -0.69, 13.85], [-5.239, -0.5, 13.846], [-5.128, -5.689, 13.896], [-9.093, -7.872, 14.0], [-6.423, -8.037, 14.051], [-7.815, -10.354, 15.074], [-7.789, -5.585, 15.105], [-7.745, -0.696, 15.123], [-3.717, -7.947, 15.232], [-3.733, -3.186, 15.25], [-2.393, -5.561, 16.511], [-6.398, -3.12, 16.518], [-2.375, -0.768, 16.501], [-10.447, -10.358, 16.426], [-6.396, -7.925, 16.647], [-5.11, -5.512, 16.515], [-1.082, -3.186, 16.374], [-5.064, -0.718, 16.487], [-5.149, -10.355, 16.514], [-9.089, -7.966, 16.598], [-3.745, -7.944, 17.853], [-7.765, -5.534, 17.845], [-3.753, -3.144, 17.865], [-7.753, -0.739, 17.751], [-7.781, -10.368, 17.863], [-2.402, -5.545, 19.194], [-6.433, -3.138, 19.237], [-2.39, -0.739, 19.152], [-10.462, -10.374, 19.119], [-6.421, -7.922, 19.255], [-5.109, -5.528, 19.168], [-1.088, -3.143, 19.094], [-5.113, -0.741, 19.134], [-5.121, -10.346, 19.145], [-9.12, -7.955, 19.253], [-3.73, -7.938, 20.53], [-7.769, -5.559, 20.538], [-3.754, -3.11, 20.475], [-7.753, -0.74, 20.494], [-7.779, -10.381, 20.4], [-2.378, -5.54, 21.86], [-6.434, -3.128, 21.976], [-2.361, -0.736, 21.815], [-10.412, -10.348, 21.814], [-6.355, -7.918, 21.92], [-5.061, -5.44, 21.79], [-1.087, -3.133, 21.748], [-5.095, -0.707, 21.777], [-5.072, -10.367, 21.778], [-9.061, -7.96, 21.977]]}, "structure_relaxed_in_r2scan": {"lattice_angstrom": [[-8.024, 0.0, 0.0], [-4.012, -12.035, 0.0], [3.052, -1.732, 38.575]], "species": ["Ti", "Ti", "Ti", "Ti", "Ti", "Ga", "Ga", "Ga", "Ga", "Ti", "Ti", "Ti", "Ti", "Ga", "Ti", "P", "P", "Ti", "Ti", "Ti", "P", "Ti", "P", "P", "P", "P", "Ti", "Ti", "In", "In", "In", "In", "In", "In", "P", "P", "P", "P", "P", "P", "Al", "Al", "Al", "Al", "Al", "Al", "P", "P", "P", "P", "P", "P", "In", "In", "In", "In", "In", "In", "P", "P", "P", "P", "P", "P", "Al", "Al", "Al", "Al", "Al", "Al", "P", "P", "P", "P", "P", "P", "In", "In", "In", "In", "In", "In", "P", "P", "P", "P", "P", "P", "Al", "Al", "Al", "Al", "Al", "Al", "P", "P", "P", "P", "P", "P", "In", "In", "In", "In", "In", "In", "P", "P", "P", "P", "P", "P", "Al", "Al", "Al", "Al", "Al", "Ti", "Ti", "Al", "P", "P", "P", "P", "P", "P", "Ti", "Ti", "Ti", "Ti", "P", "Ti", "Ga", "Ti", "Ti", "Ga", "Ti", "Ga", "Ga", "Ga", "Ti", "Ti", "Ti", "Ti", "Ti", "Ti", "Ga", "Ga", "Ga", "Ga", "Ga", "Ti", "Ti", "Ti", "Ti", "Ti", "Ti", "Ti", "Ti", "Ti", "Ti", "Ti", "Ti", "Ti", "Ti", "Ti", "Ga", "Ga", "Ga", "Ga", "Ga", "Ti", "Ti", "Ti", "Ti", "Ti", "Ga", "Ga", "Ga", "Ga", "Ga", "Ti", "Ti", "Ti", "Ti", "Ti"], "cartesian_positions_angstrom": [[-10.772, -8.704, -15.677], [-6.796, -1.278, -15.395], [-6.717, -6.336, -15.382], [-6.814, -10.992, -15.343], [-2.914, -3.843, -15.283], [-8.427, -4.553, -14.365], [-7.83, -8.658, -14.126], [-4.216, -1.063, -14.126], [-4.355, -11.299, -14.108], [-5.84, -3.588, -14.063], [-5.192, -8.587, -14.006], [-9.832, -6.767, -13.93], [-9.582, -10.835, -14.007], [-4.359, -5.894, -13.791], [-1.392, -1.918, -13.749], [-10.889, -8.908, -13.274], [-3.628, -3.021, -12.971], [-7.018, -6.244, -12.629], [-6.788, -1.127, -12.573], [-6.783, -10.886, -12.509], [-7.619, -3.534, -12.296], [-1.924, -4.526, -12.214], [-1.046, -0.438, -11.75], [-5.748, -8.548, -11.616], [-9.102, -6.845, -11.574], [-9.225, -11.326, -11.631], [-3.77, -10.312, -11.58], [-3.51, -7.329, -11.536], [-6.108, -5.938, -10.014], [-1.889, -2.376, -9.994], [-6.027, -1.78, -9.958], [-9.827, -9.302, -9.926], [-6.215, -10.351, -9.72], [-1.918, -5.383, -9.511], [-3.985, -10.126, -8.452], [-3.971, -1.989, -8.417], [-4.076, -6.088, -8.359], [-7.989, -2.03, -8.273], [-7.912, -5.972, -8.145], [-8.127, -9.939, -8.161], [-4.022, -8.11, -7.083], [-4.018, -3.99, -7.063], [-8.049, -0.026, -7.037], [-4.077, -0.039, -7.009], [-7.956, -3.959, -6.915], [-8.0, -7.966, -6.877], [-10.069, -8.026, -5.693], [-2.011, -4.012, -5.708], [-5.964, -8.03, -5.672], [-5.952, -4.003, -5.658], [-10.072, -12.043, -5.687], [-6.053, -12.026, -5.715], [-10.03, -10.03, -4.14], [-2.006, -6.018, -4.14], [-6.018, -10.03, -4.14], [-6.018, -6.018, -4.14], [-6.018, -2.006, -4.14], [-2.006, -2.006, -4.14], [-8.024, -10.03, -2.588], [-8.024, -6.018, -2.588], [-4.012, -10.03, -2.588], [-4.012, -6.018, -2.588], [-4.012, -2.006, -2.588], [-8.024, -2.006, -2.588], [-8.024, -8.024, -1.294], [-8.024, -4.012, -1.294], [-4.012, -8.024, -1.294], [-4.012, -4.012, -1.294], [-8.024, -12.035, -1.294], [0.0, 0.0, -1.294], [-10.03, -8.024, 0.0], [-2.006, -4.012, 0.0], [-6.018, -8.024, 0.0], [-6.018, -4.012, 0.0], [-10.03, -12.035, 0.0], [-6.018, -12.035, 0.0], [-10.03, -10.03, 1.552], [-2.006, -6.018, 1.552], [-6.018, -10.03, 1.552], [-6.018, -6.018, 1.552], [-6.018, -2.006, 1.552], [-2.006, -2.006, 1.552], [-8.024, -10.03, 3.104], [-8.024, -6.018, 3.104], [-4.012, -10.03, 3.104], [-4.012, -6.018, 3.104], [-4.012, -2.006, 3.104], [-8.024, -2.006, 3.104], [-8.024, -8.024, 4.398], [-8.024, -4.012, 4.398], [-4.012, -8.024, 4.398], [-4.012, -4.012, 4.398], [-8.024, -12.035, 4.398], [0.0, 0.0, 4.398], [-10.035, -8.017, 5.67], [-2.021, -4.005, 5.717], [-6.009, -7.999, 5.676], [-6.012, -4.006, 5.729], [-10.029, -12.069, 5.721], [-6.02, -12.053, 5.703], [-6.006, -10.012, 7.186], [-10.034, -10.021, 7.198], [-2.06, -6.032, 7.238], [-2.044, -2.007, 7.287], [-5.996, -6.025, 7.272], [-5.993, -2.023, 7.32], [-8.013, -9.941, 8.707], [-8.06, -6.027, 8.73], [-4.01, -10.028, 8.748], [-4.012, -6.094, 8.835], [-8.057, -1.988, 8.922], [-4.006, -1.967, 9.007], [-8.038, -8.0, 10.063], [-7.951, -11.868, 10.062], [-7.94, -4.094, 10.084], [-4.134, -8.079, 10.089], [-3.985, -11.912, 10.116], [-5.481, -2.085, 11.154], [-2.509, -2.144, 11.176], [-3.933, -5.387, 11.154], [-9.901, -11.636, 11.506], [-6.244, -8.089, 11.557], [-5.997, -11.781, 11.495], [-6.101, -4.386, 11.511], [-9.766, -8.337, 11.714], [-1.696, -4.456, 11.607], [-7.693, -6.06, 12.41], [-7.746, -10.013, 12.404], [-7.805, -0.725, 12.653], [-3.907, -7.868, 12.694], [-3.98, -2.475, 13.005], [-10.386, -10.201, 13.593], [-8.94, -3.046, 13.693], [-6.244, -3.168, 13.765], [-2.443, -5.501, 13.755], [-5.0, -10.349, 13.805], [-2.443, -0.722, 13.819], [-5.227, -0.534, 13.852], [-5.141, -5.732, 13.945], [-9.083, -7.862, 13.998], [-6.419, -8.043, 14.058], [-7.789, -10.398, 15.086], [-7.796, -5.575, 15.118], [-7.738, -0.641, 15.15], [-3.712, -7.972, 15.217], [-3.74, -3.222, 15.278], [-2.399, -5.567, 16.491], [-6.411, -3.15, 16.492], [-2.387, -0.76, 16.479], [-10.429, -10.358, 16.413], [-6.414, -7.93, 16.647], [-5.101, -5.533, 16.566], [-1.096, -3.185, 16.406], [-5.084, -0.738, 16.499], [-5.125, -10.352, 16.497], [-9.124, -7.965, 16.602], [-3.759, -7.954, 17.898], [-7.76, -5.537, 17.845], [-3.752, -3.133, 17.849], [-7.769, -0.752, 17.768], [-7.753, -10.373, 17.844], [-2.391, -5.547, 19.175], [-6.426, -3.14, 19.213], [-2.401, -0.736, 19.152], [-10.435, -10.37, 19.116], [-6.403, -7.929, 19.256], [-5.109, -5.53, 19.205], [-1.094, -3.14, 19.117], [-5.116, -0.74, 19.144], [-5.109, -10.355, 19.137], [-9.11, -7.955, 19.256], [-3.708, -7.956, 20.547], [-7.776, -5.55, 20.55], [-3.768, -3.118, 20.493], [-7.758, -0.75, 20.498], [-7.785, -10.376, 20.424], [-2.372, -5.554, 21.858], [-6.446, -3.131, 21.972], [-2.376, -0.731, 21.835], [-10.41, -10.355, 21.83], [-6.354, -7.94, 21.945], [-5.064, -5.449, 21.825], [-1.109, -3.138, 21.77], [-5.095, -0.717, 21.793], [-5.08, -10.374, 21.765], [-9.054, -7.97, 21.961]]}}], "notes_on_the_results": {"notes": ["in cells 1, 2, 3 and 4 the two interfaces together are rich in the semiconductor's anions, as the search could choose among a face's endings and add atoms; a real contact with fewer to draw on could have another barrier", "in all of its cells the two crystals have mixed, so the interface isn't abrupt: the barrier there is that of the mixed layer found, and not of the contact's own crystal and face, and the interface energy includes the heat of that reaction, as far as this thin cell and short search let it go", "the search could add or remove atoms at the chemical potentials given, as if from a reservoir, and the interface energy includes what that gained; had the two crystals been their only source, with pure elements left over or the alloy's proportions shifted, the same cells would give 0.48 J/m², or less if those elements reacted in turn", "along (001) this ordered alloy is a stack of pure planes, and the search tried only three of each face's four endings, so which parent compound's layer meets the contact, and a surplus of up to a plane, may come from that limit or from only a slight preference"]}, "run_times": ["structure search with the learned potential PET-MAD, 4 runs (170 to 192 atoms): 880 to 1,698 s each on 16 vCPUs (AMD EPYC).", "r²SCAN relaxation in our DFT code, 4 runs (170 to 192 atoms): 283 to 427 s each on 16 vCPUs (AMD EPYC).", "r²SCAN single point in our DFT code (192 atoms): 546 s on 60 vCPUs (AMD EPYC).", "r²SCAN single point in our DFT code, 2 runs (170 to 189 atoms): 152 to 172 s each on 60 vCPUs (AMD EPYC).", "r²SCAN single point in our DFT code (186 atoms): 216 s on 16 vCPUs (AMD EPYC)."]}